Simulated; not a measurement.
{"formula": "LaYO2(CN2)", "space_group": "P3m1", "property": "Raman spectrum", "method": {"name": "harmonic modes at Γ, from force constants, Born charges and Raman tensors by perturbation theory in r²SCAN, with Placzek's formula for a powder's areas at 532 nm and 300 K, off resonance", "program": "The DFT code, with our own scripts for the modes, their symmetries and their areas", "known_error": "In our tests on 40 insulators, half of 110 measured Raman lines were met within 1.4%, and nine in ten within 7%; the line of largest area was the one that is measured strongest in 8 of 10 crystals (whose spectra we took from memory), and no efficiency was set against a measured one."}, "notes": ["Strongest means of largest area. Widths aren't calculated, and a narrow line may stand taller.", "Only a few kinds of bond are examined in naming a mode's motion, so it may also stretch others.", "Stability away from Γ wasn't calculated.", "The remaining notes are on the crystal's structure and ground state.", "The gap in r²SCAN is typically 20 to 30% too narrow, by our tests."], "values": {"lines_allowed_by_symmetry": 12, "strongest_line_cm-1": 211, "strongest_line_percent_of_area": 36, "strongest_line_efficiency_1e-9_per_cm_per_sr": 320, "total_efficiency_1e-9_per_cm_per_sr": 900, "lines": [{"frequency_cm-1": 104, "symmetry": "E", "area_percent_of_strongest": 35, "kinetic_energy_and_motion": "Y 46%, La 38%"}, {"frequency_cm-1": 183, "symmetry": "E", "area_percent_of_strongest": 37, "kinetic_energy_and_motion": "N 60%, C 20%, Y 18%; shifts CN₂ groups"}, {"frequency_cm-1": 211, "symmetry": "E", "area_percent_of_strongest": 100, "kinetic_energy_and_motion": "N 81%; turns CN₂ groups"}, {"frequency_cm-1": 217, "symmetry": "A1", "area_percent_of_strongest": 9, "kinetic_energy_and_motion": "La 50%, Y 20%, N 17%"}, {"frequency_cm-1": 249, "symmetry": "A1", "area_percent_of_strongest": 1, "kinetic_energy_and_motion": "Y 44%, N 39%"}, {"frequency_cm-1": 360, "symmetry": "E", "area_percent_of_strongest": "<1", "kinetic_energy_and_motion": "O 88%; stretches Y–O and La–O"}, {"frequency_cm-1": 420, "symmetry": "E", "area_percent_of_strongest": 48, "kinetic_energy_and_motion": "O 96%; stretches La–O and Y–O"}, {"frequency_cm-1": 426, "symmetry": "A1", "area_percent_of_strongest": 6, "kinetic_energy_and_motion": "O 88%; stretches La–O"}, {"frequency_cm-1": 451, "symmetry": "A1", "area_percent_of_strongest": 14, "kinetic_energy_and_motion": "O 93%; stretches Y–O"}, {"frequency_cm-1": 651, "symmetry": "E", "area_percent_of_strongest": "<1", "kinetic_energy_and_motion": "C 68%, N 32%; bends CN₂ groups"}, {"frequency_cm-1": 1316, "symmetry": "A1", "area_percent_of_strongest": 29, "kinetic_energy_and_motion": "N 100%; stretches C–N symmetrically"}, {"frequency_cm-1": 2110, "symmetry": "A1", "area_percent_of_strongest": "<1", "kinetic_energy_and_motion": "C 70%, N 29%; stretches C–N antisymmetrically"}], "optical_modes_by_where_symmetry_allows_them": {"Raman and infrared": "6A1 + 6E"}, "mean_electronic_permittivity": 3.9}, "structure": {"cell": {"a": 3.858, "c": 8.302}, "sites": [["La", "1a", 0, 0, 0], ["Y", "1b", "1/3", "2/3", 0.3595], ["C", "1c", "2/3", "1/3", 0.6724], ["O", "1a", 0, 0, 0.2935], ["O", "1b", "1/3", "2/3", 0.0881], ["N", "1c", "2/3", "1/3", 0.5246], ["N", "1c", "2/3", "1/3", 0.8205]], "relaxed_in": "r²SCAN", "starting_structure": "a calculated one from the Open Quantum Materials Database"}, "ground_state": {"method": "r²SCAN", "program": "dft", "energy_above_hull_meV_per_atom": 31, "magnetic_order": "none"}, "notes_on_the_results": {"notes": ["For the three strongest lines, the sites with at least 15% of the kinetic energy are: N2 (72%) in the E line at 211 cm⁻¹; O2 (57%) and O1 (39%) in the E line at 420 cm⁻¹; N1 (58%), C (20%) and Y (18%) in the E line at 183 cm⁻¹. An element's sites are numbered in the structure's order.", "Polar modes are given at their transverse frequencies, with only the Raman area that is scattered within about 15 cm⁻¹ of those. Their longitudinal and oblique waves scatter at other frequencies, up to 2206 cm⁻¹, and are left out of the lines, the total and the shares."]}, "run_times": {"this_property": ["r²SCAN DFPT Γ-point phonons, permittivity and Born charges with their ground state (7 atoms, 108 k-points, further k-points of its own for the field's response): 12 s on 16 vCPUs (AMD EPYC).", "r²SCAN DFPT Raman tensors and χ⁽²⁾ with their ground state (7 atoms, 32 k-points, 147-point k-mesh for the density and further k-points of its own for the field's response): 20 s on 16 vCPUs (Intel Xeon).", "Together these used 8.5 vCPU-minutes."]}}